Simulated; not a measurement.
{"formula": "Ca3O2(SO4)", "space_group": "Cmc2_1", "property": "band gap", "method": {"name": "HSE06, without phonons or spin–orbit coupling, but for the values that name the coupling", "program": "dft", "known_error": "In our tests on crystals other than halides to which it gave 4 to 6 eV, HSE06 missed 14 measured band gaps by 0.4 eV on average, nearly always too narrow, and 28 edges of absorption by as much, either way."}, "notes": ["Coordinates of k are in the reciprocal axes of the conventional cell."], "values": {"band_gap_eV": 4.38, "gap_type": "direct", "valence_top_at": "Γ", "conduction_bottom_at": "Γ", "least_direct_gap_eV": 4.38, "band_gap_with_spin_orbit_eV": 4.38}, "structure": {"cell": {"a": 9.112, "b": 11.026, "c": 5.802}, "sites": [["Ca", "4a", 0, 0.0801, 0], ["Ca", "8b", 0.2162, 0.3997, 0.0123], ["S", "4a", 0, 0.3278, 0.5385], ["O", "4a", 0, 0.2912, 0.7887], ["O", "4a", 0, 0.4622, 0.5261], ["O", "8b", 0.1327, 0.28, 0.4233], ["O", "8b", 0.1637, 0.0045, 0.255]], "relaxed_in": "r²SCAN", "starting_structure": "a calculated one from the Alexandria database"}, "ground_state": {"method": "r²SCAN", "program": "dft", "energy_above_hull_meV_per_atom": 124, "band_gap_eV": 3.43, "magnetic_order": "none"}, "notes_on_the_results": {"notes": ["The valence bands are as high at the zone-boundary point k = (0.5, 0.5, 0), to within 0.01 eV.", "Spin–orbit coupling doesn't change the gap in r²SCAN on this structure, and so is taken not to change HSE06's."]}, "run_times": {"this_property": ["HSE06 single point with band energies (20 atoms, 16 k-points, bands at 1 k-point): 18 s on 16 vCPUs (AMD EPYC).", "r²SCAN+SOC single point with band energies (20 atoms, 36 k-points, with a search for the band edges over many further k-points): 62 s on 16 vCPUs (AMD EPYC).", "Together these used 21 vCPU-minutes.", "Of these, the runs added for a study of the band edges with spin–orbit coupling (methods run: r²SCAN+SOC) used 17 vCPU-minutes.", "A calculation may also rest on runs that weren't added for it."]}}